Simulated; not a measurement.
{"formula": "Y4RhSn", "space_group": "C2/c", "property": "relaxed structure and formation energy", "method": {"name": "r²SCAN", "program": "dft", "known_error": "On alloys and other crystals with few anions or none in our tests, it missed measured formation enthalpies by 0.05 eV per atom and volumes by 1.5% on average. Its competing phases and elements may have used any of our builds. Put on one zero, their energies agreed within 0.13 meV per atom in nine of ten, but about one magnetic run in fifty ended in another state."}, "notes": ["A learned potential took the relaxation's first steps, and DFT finished it. No distortion of lower symmetry was looked for, except any that an order of spins or orbitals brings, so the crystal may be unstable against one.", "The values with spin–orbit coupling rest on a further run, with no atom moved and the spins started along c. All the others leave it out.", "The hull is built from a list of measured and predicted phases of these elements, in the same method. Most of those were relaxed by a learned potential and then loosely by DFT, which in a few left the potential's cell as it was.", "In our tests the cohesive energies of 22 transition metals missed by 0.4 eV per atom on average, and a compound carries its elements' errors in proportion.", "The states at the Fermi level are averaged over about 0.1 eV.", "A label such as Y1 counts that element's sites, in the structure's order.", "The formation energy is relative to hcp Y (ferromagnetic in r²SCAN, unlike the real metal; the moments lower that metal by about 40 meV per Y atom), fcc Rh and grey Sn.", "Our list of phases has no other structure of this formula, so none was compared.", "r²SCAN puts grey tin, the reference for Sn, about 0.1 eV per atom too far below white tin, the metal (against the real difference in Mehl et al., arXiv:2010.07168). So a metal's formation energy can be about 0.1 eV too high for each Sn atom, as our fit to measured intermetallics also finds, with a wide scatter. That changes its energy above the hull only where elemental Sn is a competing phase."], "caution": "Some of these results are doubtful; see the notes after them.", "values": {"formation_energy_eV_per_atom": -0.634, "energy_above_hull_meV_per_atom": 91, "cohesive_energy_eV_per_atom": 4.83, "band_gap_eV": 0.0, "states_at_fermi_level_per_eV_per_atom": 0.74, "unenhanced_sommerfeld_coefficient_mJ_per_K2_per_mol_of_atoms": 1.75, "density_g_per_cm3": 5.75, "volume_Å3_per_atom": 27.79, "magnetic_order": "ferromagnetic", "kind_of_order_is_decided_in_this_method": false, "net_moment_μB_per_formula_unit": 0.25, "formation_energy_with_spin_orbit_eV_per_atom": -0.635, "dimensions_of_bonding": 3, "is_polar": false, "nearest_neighbours_Å": {"Y–Rh": 2.83, "Y–Sn": 3.2}, "neighbours": {"Y1": "2 Rh at 2.98 and 3.00 Å, 2 Sn at 3.20 and 3.21 Å and 8 Y at 3.48 to 3.75 Å", "Y2": "2 Rh at 2.83 and 2.93 Å, 3 Sn (1 at 3.20, 1 at 3.28 and 1 at 3.96 Å) and 8 Y at 3.48 to 3.75 Å", "Rh": "8 Y at 2.83 to 3.00 Å and 2 Rh at 3.07 Å", "Sn": "10 Y (8 at 3.20 to 3.28 and 2 at 3.96 Å)"}, "lowest_mixture_of_other_formulas": [{"formula": "Y7Rh3", "space_group": "Pnma", "share_of_atoms": 0.556, "formation_energy_eV_per_atom": -0.613, "structure_is_by_analogy": true}, {"formula": "Y5Sn3", "space_group": "P6_3/mcm", "share_of_atoms": 0.444, "formation_energy_eV_per_atom": -0.866, "structure_is_from": "the Materials Project"}], "energy_above_that_mixture_meV_per_atom": 91}, "structure": {"cell": {"a": 8.954, "b": 13.604, "c": 6.134, "beta": 116.78}, "sites": [["Y", "8f", 0.1134, 0.1766, 0.0749], ["Y", "8f", 0.2184, 0.4318, 0.3281], ["Rh", "4e", 0, 0.0008, 0.25], ["Sn", "4e", 0, 0.6269, 0.25]], "relaxed_in": "r²SCAN", "before_relaxation": {"source": "a calculated one from the Alexandria database", "space_group": "C2/c", "cell": {"a": 8.99, "b": 13.493, "c": 6.082, "beta": 115.24}, "sites": [["Y", "8f", 0.1137, 0.1729, 0.0732], ["Y", "8f", 0.2132, 0.4292, 0.3292], ["Rh", "4e", 0, 0.0003, 0.25], ["Sn", "4e", 0, 0.6282, 0.25]]}}, "notes_on_the_results": {"notes": ["The magnetic order is undecided, since a rougher run with opposed spins, which are slight within the atomic spheres, ended near or below parallel spins and wasn't followed up. DFT often gives a metal weak moments that the real one lacks, so this one's may not be real.", "Its bands have no values with spin–orbit coupling, which may change them markedly.", "The electrons can settle in several states here, whose bands differ. The runs for the bands were checked against the state that gives the energy, by their energy and their gap on its k-mesh.", "A further start on the same structure and k-points, with the DFT code's light search for a lower state, ended at the same energy, as far as two builds can be compared. That search tries few states, and is no full test of this one's stability, so there may be a lower one, with other bands."]}, "run_times": {"relaxation_and_ground_state": ["The learned potential PET-MAD, first guess at the structure, which DFT may not use (12 atoms): 12 s on 4 vCPUs (AMD EPYC).", "r²SCAN single point, 2 runs (12 atoms): 20 s (96 k-points, light settings) and 88 s (36 k-points, spin-polarised) on 4 vCPUs (Intel Xeon).", "r²SCAN single point, 11 runs (12 atoms): from 21 s (288 k-points) to 3.1 min (96 k-points, spin-polarised, light settings) on 16 vCPUs, summing to 14 min.", "r²SCAN relaxation, 2 runs (12 atoms, 126 k-points): 23 s (6 steps) and 1.8 min (spin-polarised, 5 steps) on 16 vCPUs (Intel Xeon).", "r²SCAN single point with band energies (12 atoms, 288 k-points, bands at 219 k-points, spin-polarised): 2.9 min on 16 vCPUs (Intel Xeon).", "r²SCAN single point with band energies (12 atoms, 288 k-points, bands at 219 k-points, spin-polarised): 3.1 min on 16 vCPUs (Intel Xeon).", "r²SCAN single point with density of states (12 atoms, 75 k-points, 600-point k-mesh for the density of states, spin-polarised): 85 s on 16 vCPUs (Intel Xeon).", "r²SCAN+SOC single point with density of states (12 atoms, 75 k-points, 600-point k-mesh for the density of states): 6.9 min on 16 vCPUs (Intel Xeon).", "r²SCAN single point with a light search for a lower state (12 atoms, 288 k-points, spin-polarised): 3.9 min on 16 vCPUs (Intel Xeon).", "Together these used 9.4 vCPU-hours."]}}